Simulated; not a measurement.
{"formula": "Ca2VF8", "space_group": "C2/m", "property": "a calculation that gave no result", "of": {"calculation": "magnetocrystalline anisotropy", "settings": {"functional": "r2SCAN", "self-consistent": false}}, "method": {"name": "magnetocrystalline anisotropy, for the crystal as relaxed in r²SCAN+U (U = 1 eV on V)", "program": "dft"}, "notes": ["The remaining notes are on the crystal's structure and ground state.", "In our tests on five chlorides and bromides, the gap in r²SCAN with a U was up to 1.5 eV too narrow. We have tested no fluoride, whose gap may be several eV too narrow.", "r²SCAN+U can choose the wrong magnetic order, or give one to a crystal that really has none.", "A U can give moments to a compound with one d electron that really has none, as it does the metal SrVO₃, and VO₂, whose ions really pair."], "caution": "The crystal's structure or ground state is in some doubt; see the notes after the results.", "structure": {"cell": {"a": 9.479, "b": 7.186, "c": 4.497, "beta": 109.93}, "sites": [["Ca", "4i", 0.3414, 0, 0.6389], ["V", "2a", 0, 0, 0], ["F", "4i", 0.1178, 0, 0.7677], ["F", "4i", 0.4075, 0, 0.1899], ["F", "8j", 0.1288, 0.1796, 0.2631]], "relaxed_in": "r²SCAN+U (U = 1 eV on V)", "starting_structure": "a guess, made by putting other elements into another crystal's structure, and relaxing or resizing it with learned potentials"}, "ground_state": {"method": "r²SCAN+U", "program": "dft", "energy_above_hull_meV_per_atom": 0, "magnetic_order": "ferromagnetic", "kind_of_order_is_decided_in_this_method": false}, "notes_on_the_results": {"notes": ["The anisotropy is not settled, since second variation couldn't be solved, and self-consistent runs alone aren't made for an order of so low a symmetry. The finest k-mesh has 75 points, with a smearing of 0.05 eV.", "The remaining notes are on the crystal's structure and ground state.", "The magnetic order is undecided, since the lowest states are too close to rank with confidence."]}, "run_times": {"this_calculation": ["r²SCAN single point with force-theorem magnetic anisotropy, stopped by an error (11 atoms, 75 k-points, spin-polarised): 17 s on 16 vCPUs (AMD EPYC).", "r²SCAN single point (11 atoms, 75 k-points, spin-polarised): 19 s on 4 vCPUs (AMD EPYC).", "pymatgen, Ewald sums of magnetic dipoles: 1 s on 4 vCPUs (AMD EPYC).", "Together these used 5.9 vCPU-minutes."]}}